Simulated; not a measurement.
{"formula": "LaMg8Al4", "space_group": "I4/mmm", "property": "plasma frequency and Fermi velocity", "method": {"name": "r²SCAN", "program": "The DFT code and BoltzTraP2 26.3.1", "known_error": "In our tests on 28 metals, its plasma frequencies missed the measured ones by 13% in the median and were mostly too high, most of all in the magnets Fe and FeSn, at 1.7 and 2.6 times the measured."}, "notes": ["BoltzTraP2 interpolated the bands from 3534 irreducible k-points. The sums over the Fermi surface are at 300 K, without spin–orbit coupling. The plasma frequency is Drude's, unscreened. All electrons are taken to have one mean free path λ, which isn't calculated. Correlations that make electrons heavier are left out."], "values": {"plasma_frequency_eV": 4.75, "rms_fermi_velocity_1e5_m_per_s": 6.76, "resistivity_times_mean_free_path_1e-16_ohm_m2": 15.8, "lowest_plasma_frequency_eV": 3.9, "highest_plasma_frequency_eV": 6.1, "resistivity_times_mean_free_path_along_best_axis_1e-16_ohm_m2": 10.3, "resistivity_times_mean_free_path_along_worst_axis_1e-16_ohm_m2": 21.5}, "structure": {"cell": {"a": 9.887, "c": 5.713}, "sites": [["La", "2a", 0, 0, 0], ["Mg", "8i", 0.3508, 0, 0], ["Mg", "8j", 0.2842, 0.5, 0], ["Al", "8f", 0.25, 0.25, 0.25]], "relaxed_in": "r²SCAN", "starting_structure": "a calculated one from the Materials Project"}, "ground_state": {"method": "r²SCAN", "program": "dft", "energy_above_hull_meV_per_atom": 28, "magnetic_order": "none"}, "notes_on_the_results": {"notes": ["The plasma frequency is 3.90 eV in the ab plane and 6.10 along c, with a root mean square of 4.75. On their own k-mesh, these sums have 0.41 states per eV and atom at the Fermi level.", "The resistivity times λ is 21.5 × 10⁻¹⁶ Ω m² in the ab plane and 10.3 along c, with a harmonic mean of 15.8."]}, "run_times": {"this_property": ["r²SCAN single point with band energies, 7 runs (13 atoms, 160 k-points): from 12 s (bands at 84 k-points) to 2.7 min (bands at 511 k-points) on 4 vCPUs, summing to 5.5 min.", "r²SCAN single point with band energies (13 atoms, 160 k-points, bands at 1,269 k-points): 4 s on one H100 GPU.", "r²SCAN single point with band energies, 4 runs (13 atoms, 160 k-points): from 12 s (bands at 320 k-points) to 41 s (bands at 1,767 k-points) on 16 vCPUs (AMD EPYC), summing to 1.8 min.", "BoltzTraP2, band interpolation and Boltzmann transport, 5 runs (13 atoms, 8 bands): from 5 s (36 irreducible k-points) to 14 s (1,269 irreducible k-points) on 4 vCPUs, summing to 38 s.", "BoltzTraP2, band interpolation and Boltzmann transport (13 atoms, 8 bands, 3,534 irreducible k-points): 61 s on 32 vCPUs (AMD EPYC).", "Together these used 86 vCPU-minutes and 4 s of an H100."]}}